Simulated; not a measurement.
{"formula": "K3SmGa3B12S12I", "space_group": "P6_322", "property": "effective masses", "method": {"name": "r²SCAN without spin–orbit coupling or phonons, as the bare bands' conductivity masses, averaged over each edge's carriers at 300 K", "program": "Our DFT code and BoltzTraP2 26.3.1"}, "notes": ["A carrier's mass is the harmonic mean over directions.", "The distance to the next band is the least at one k-point, among the states within 0.1 eV of the edge.", "A density-of-states mass gives the effective density of states at 300 K, and can lie under the conductivity mass where a band isn't parabolic.", "Real 4f levels, which are left out, can lie within the gap, and then take the place of a band edge.", "The remaining notes are on the crystal's structure and ground state.", "Sm is calculated as trivalent, with its 4f electrons held in the core, so their moment and levels are left out. Its PAW file is pslibrary's, regenerated with an added f projector that was set by agreement with VASP.", "Sm's empty 4f level may really lie below the conduction band, and narrow the gap.", "The gap in r²SCAN is usually too narrow, unless a real 4f level lies inside it.", "The ground state's values with spin–orbit coupling are our DFT code's without it, plus the changes that VASP finds in r²SCAN, since our DFT code can't add it with our PAW files that hold 4f electrons in the core."], "caution": "Some of these results are doubtful; see the notes after them.", "values": {"electron_mass_mₑ": 1.0, "electron_masses_by_direction_mₑ": {"in the ab plane": 4.0, "along c": 0.41}, "electron_density_of_states_mass_mₑ": 1.5, "effective_density_of_conduction_states_at_300_K_per_cm3": 4.6e+19, "conduction_bottom_at": "Γ", "distance_to_the_next_conduction_band_eV": 0.02, "hole_mass_mₑ": 3.5, "hole_masses_by_direction_mₑ": {"in the ab plane": 5.1, "along c": 2.1}, "hole_density_of_states_mass_mₑ": 2.6, "effective_density_of_valence_states_at_300_K_per_cm3": 1.1e+20, "valence_top_at": "Γ", "distance_to_the_next_valence_band_eV": 0.0}, "structure": {"cell": {"a": 12.94, "c": 9.311}, "sites": [["K", "6g", 0.782, 0, 0], ["Sm", "2c", "1/3", "2/3", 0.25], ["Ga", "6g", 0.4601, 0, 0], ["B", "12i", 0.2047, 0.5365, 0.7842], ["B", "12i", 0.2527, 0.5889, 0.6064], ["S", "12i", 0.0671, 0.3936, 0.8212], ["S", "12i", 0.1589, 0.5072, 0.447], ["I", "2b", 0, 0, 0.25]], "relaxed_in": "r²SCAN", "starting_structure": "a measured one from the Crystallography Open Database"}, "ground_state": {"method": "r²SCAN", "program": "our DFT code", "energy_above_hull_meV_per_atom": 0, "magnetic_order_without_4f_moments": "none"}, "notes_on_the_results": {"on_the_method": {"known_error": "We have no test on bands as narrow as its holes', whose masses depend strongly on the functional, and whose real carriers often hop as small polarons."}}, "run_times": {"this_property": ["Our DFT code, r²SCAN single point with band energies, 6 runs (64 atoms, 12 k-points): from 21 s (bands at 12 k-points) to 6.2 min (bands at 320 k-points) on 16 vCPUs (AMD EPYC), summing to 18 min.", "BoltzTraP2, band interpolation and Boltzmann transport (64 atoms, 18 bands, 189 irreducible k-points): 9 s on 4 vCPUs (AMD EPYC).", "Together these used 4.9 vCPU-hours."]}}